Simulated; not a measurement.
{"formula": "BaRh2SnSb", "space_group": "P4/nmm", "property": "altermagnetism and spin splitting", "method": {"name": "r²SCAN", "program": "dft", "known_error": "Its classing of a given order agreed with a second analysis for all 137 antiferromagnets in our tests, so it is as sure as the calculated order and structure."}, "notes": ["The values leave out spin–orbit coupling.", "The remaining notes are on the crystal's structure and ground state.", "The magnetic orders were compared without spin–orbit coupling, which is strong on Rh, and can change which is lowest."], "caution": "The crystal's structure or ground state is in some doubt; see the notes after the results.", "structure": {"origin_choice": 2, "cell": {"a": 4.607, "c": 10.933}, "sites": [["Ba", "2c", 0.25, 0.25, 0.2474], ["Rh", "2a", 0.75, 0.25, 0], ["Rh", "2c", 0.25, 0.25, 0.6295], ["Sn", "2b", 0.75, 0.25, 0.5], ["Sb", "2c", 0.25, 0.25, 0.8771]], "relaxed_in": "r²SCAN", "starting_structure": "a calculated one from the Open Quantum Materials Database"}, "values": {"is_altermagnet": false, "largest_spin_moment_within_a_sphere_μB": 0.35}, "ground_state": {"method": "r²SCAN", "program": "dft", "energy_above_hull_meV_per_atom": 29, "magnetic_order": "antiferromagnetic", "kind_of_order_is_decided_in_this_method": false}, "notes_on_the_results": {"notes": ["In the calculated order, spins are parallel out to 10.30 Å, and opposed in all of the Rh1–Rh1 pairs at 10.93 Å and in all at 11.41 Å. An element's sites are numbered as they come in the structure. The real crystal's pattern can be another.", "It isn't an altermagnet, since a translation takes one spin's atoms to the other's, which makes the two spins' bands the same at every k-point. None of the orders that were searched is one.", "The remaining notes are on the crystal's structure and ground state.", "The magnetic order is undecided, since the lowest states are too close to rank with confidence. DFT often gives a metal weak moments that the real one lacks, so this one's may not be real."]}}